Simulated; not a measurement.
{"formula": "BeTe", "space_group": "F-43m", "property": "barrier to an ion's migration", "of": {"ion": "Be", "charge": 2, "mechanism": "vacancy", "path": "the easiest"}, "method": {"name": "HSE06 in a supercell, on paths from nudged elastic bands in the learned potential PET-MAD", "program": "The DFT code, with UPET 0.3.1 and ASE 3.30 for the paths", "known_error": "In our tests on 21 barriers of charged defects in insulators, nearly all of them vacancies, HSE06 missed the measured one by 0.16 eV on average and was too low in 17, where r²SCAN missed by 0.13 eV."}, "notes": ["The barrier is the least energy, above the lowest form of one isolated vacancy, at which the hops that were found join into an endless path. The energy to make the vacancy, its binding to other defects, and zero-point motion are left out.", "The potential's own values and the size corrections come from structures that the learned potential PET-MAD relaxed and DFT didn't. The potential was trained on r²SCAN, and has no notion of charge.", "Each energy has its own size correction, for the strain between the defect and its periodic copies, which the potential finds in a cell of 324 atoms. By a sum over point charges, the charge's interaction with its copies makes the barrier too high by about 0.8 eV divided by the static permittivity, which wasn't calculated.", "HSE06 samples the supercell's whole zone with one special k-point.", "The search follows a limited number of forms and hops, and can miss a lower path.", "Fixed settings of the search for hops, unless a run says otherwise: BFGS relaxes the defect's forms to 0.015 eV/Å or for 150 steps, whichever comes first. A band starts with 5 to 9 images between its ends, and has springs of 1 eV/Å² and the improved tangent. FIRE moves it to 0.3 eV/Å or for 25 steps, and then, with its top image climbing and looser limits for the others, to 0.04 eV/Å or for 80 steps. A band that passes a resting place is split there. A top image that hasn't settled is then moved on its own, by BFGS. A hop is given up if its ends relax to other places, if over 0.12 eV/Å is left on its top image, or if an atom jumps over 2.2 Å between images. In a larger cell BFGS relaxes each form and saddle to 0.01 eV/Å or for 110 steps, with a saddle kept from moving along its band. Any band still running 120 minutes into the search is stopped, and so is any relaxation at 180 minutes.", "Fixed settings of DFT's correction of a hop: it takes up to 10 quasi-Newton steps, which start from the potential's force constants and move no atom over 0.2 Å. They end once the next is predicted to change the energy by under 0.02 eV, or 0.06 after the last that is allowed, and that change is added. A saddle whose first forces reach 0.15 eV/Å (rms) is also tested by a step off it, if any step is left. HSE06 takes its own such steps after the semilocal functional's, from that one's geometry and force constants wherever it has settled the cell.", "The values leave out spin–orbit coupling.", "The remaining notes are on the crystal's structure and ground state.", "The gap in r²SCAN is typically 20 to 30% too narrow, by our tests.", "With spin–orbit coupling a gap in r²SCAN is usually too narrow, so it needn't be nearer the real one than the gap without."], "structure": {"cell": {"a": 5.658}, "sites": [["Be", "4a", 0, 0, 0], ["Te", "4c", 0.25, 0.25, 0.25]], "relaxed_in": "r²SCAN", "starting_structure": "a calculated one from the Materials Project"}, "values": {"barrier_eV": 1.69, "path_crosses_the_crystal": "in all three directions", "hops_calculated_in_DFT": [{"between": "two Be sites", "length_Å": 4.0, "direction": "along ⟨110⟩", "saddle_above_the_lowest_form_eV": 1.69}], "neighbours_of_the_moving_ion": {"at_the_limiting_saddle": "1 Te at 2.30 Å, 4 more Te at 2.81 Å and 2 Be at 3.12 Å", "nearest_other_atom_there": "Te at 3.69 Å", "nearest_Te_there_had_they_not_moved": "2.05 Å", "nearest_Te_when_it_is_on_its_lattice_site": "4 at 2.45 Å"}, "size_correction_in_the_barrier_eV": 0.0, "by_the_learned_potential_alone": {"barrier_eV": 1.59, "energies_along_the_limiting_hop_without_size_correction_eV": [0.0, 0.34, 0.95, 1.39, 1.59, 1.43, 0.98, 0.33, 0.0], "limiting_hop_bows_by_Å": 0.7}}, "ground_state": {"method": "r²SCAN", "program": "dft", "energy_above_hull_meV_per_atom": 0, "magnetic_order": "none"}, "notes_on_the_results": {"notes": ["The supercell has 54 atoms and repeats every 12.0 Å, with the crystal's lattice held. The vacancy is made by removing Be²⁺, against a uniform background charge, so no polaron goes with it. The lattice is r²SCAN's, and HSE06's own could give another barrier. The potential has no notion of charge, so its own energies may be those of another charge.", "For comparison, r²SCAN by the DFT code puts the limiting saddle 1.67 eV above the same form of the vacancy, with the same correction for the cell's size, where HSE06 has 1.69.", "On the vacancy and the saddle as r²SCAN had relaxed them, HSE06 found forces of 0.03 and 0.05 eV/Å (rms), so small that the gain from relaxing was only estimated.", "In the supercell the potential has 1.59 eV for the saddle that limits its own easiest path, and on the same structures, with no atom moved, a second potential, PET-OMat, has 1.45 eV."]}, "run_times": {"this_property": ["HSE06 single point, 3 runs: from 4 s (2 atoms, 5×5×5 k-mesh) to 41 s (53 atoms, 1 k-point, charged cell) on 16 vCPUs (AMD EPYC), summing to 85 s.", "The learned potential PET-MAD, relaxations and nudged elastic bands for a vacancy's hops (53 atoms, at least 2 paths, minima and saddles relaxed again with 323 atoms): 2.0 min on 16 vCPUs (Intel Xeon).", "The learned potential PET-MAD, finite-difference Hessian to precondition DFT's steps, 2 runs (53 atoms): 31 to 32 s each on 4 vCPUs (Intel Xeon).", "r²SCAN single point, 4 runs (53 atoms, 1 k-point, charged cell): 10 to 34 s each on 4 vCPUs, summing to 66 s.", "Together these used 64 vCPU-minutes."]}}